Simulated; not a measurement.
{"formula": "Mo3SeCl7", "space_group": "P3m1", "property": "relaxed structure and formation energy", "method": {"name": "r²SCAN+U+rVV10 (U = 2.7 eV on Mo)", "program": "dft", "known_error": "On oxides and halides with a U in our tests, it missed measured formation enthalpies by 0.03 eV per atom and volumes by 2% on average. Its competing phases and elements may have used any of our builds. Put on one zero, their energies agreed within 0.13 meV per atom in nine of ten, but about one magnetic run in fifty ended in another state."}, "notes": ["The hull is built from a list of measured and predicted phases of these elements, in the same method. Most of those were relaxed by a learned potential and then loosely by DFT, which in a few left the potential's cell as it was.", "The energies of the metals with a U, and of O₂, F₂ and Cl₂, each have a shift that is fitted to measured formation enthalpies.", "A label such as Cl1 counts that element's sites, in the structure's order.", "The formation energy is relative to Mo's fitted energy, trigonal Se and Cl₂'s fitted energy.", "Its gap is called direct or indirect in the zone of the magnetic cell, which is twice as large as the crystal's primitive cell and folds its bands.", "r²SCAN+U+rVV10 can choose the wrong magnetic order, or give one to a crystal that really has none."], "caution": "Some of these results are doubtful; see the notes after them.", "values": {"formation_energy_eV_per_atom": -1.172, "energy_above_hull_meV_per_atom": 15, "band_gap_eV": 2.88, "gap_is_direct": false, "least_direct_gap_eV": 2.9, "density_g_per_cm3": 3.77, "volume_Å3_per_atom": 24.64, "magnetic_order": "antiferromagnetic", "kind_of_order_is_decided_in_this_method": true, "net_moment_μB_per_formula_unit": 0.0, "dimensions_of_bonding": 2, "is_polar": true, "nearest_neighbours_Å": {"Mo–Cl": 2.48, "Mo–Se": 2.57}, "neighbours": {"Mo": "5 Cl (2 at 2.48, 2 at 2.49 and 1 at 2.60 Å) and 1 Se at 2.57 Å [MoCl₅Se octahedron]", "Se": "3 Mo at 2.57 Å", "Cl1": "3 Mo at 2.60 Å", "Cl2": "2 Mo at 2.48 Å (95° apart)", "Cl3": "2 Mo at 2.49 Å (95° apart)"}, "shortest_distances_of_other_pairs_Å": {"Mo–Mo": 3.65}, "lowest_mixture_of_other_formulas": [{"formula": "MoCl3", "space_group": "C2/m", "share_of_atoms": 0.849, "formation_energy_eV_per_atom": -1.308, "structure_is_from": "the Materials Project"}, {"formula": "Mo2Se3", "space_group": "P-1", "share_of_atoms": 0.151, "formation_energy_eV_per_atom": -0.509, "structure_is_by_analogy": true}], "energy_above_that_mixture_meV_per_atom": 15}, "structure": {"cell": {"a": 7.308, "c": 5.859}, "sites": [["Mo", "3d", 0.1668, 0.8332, 0], ["Se", "1a", 0, 0, 0.2512], ["Cl", "1b", "1/3", "2/3", 0.7395], ["Cl", "3d", 0.4938, 0.5062, 0.2329], ["Cl", "3d", 0.8385, 0.1615, 0.7668]], "relaxed_in": "r²SCAN+U+rVV10 (U = 2.7 eV on Mo)", "before_relaxation": {"source": "a calculated one, made by putting other elements into a structure from the Materials Project or the Crystallography Open Database and relaxing it with the learned potential PET-OMat", "space_group": "P3m1", "cell": {"a": 6.716, "c": 7.423}, "sites": [["Mo", "3d", 0.1374, 0.8626, 0], ["Se", "1a", 0, 0, 0.2553], ["Cl", "1b", "1/3", "2/3", 0.8216], ["Cl", "3d", 0.5006, 0.4994, 0.1746], ["Cl", "3d", 0.8382, 0.1618, 0.7823]]}}, "notes_on_the_results": {"notes": ["One compound that might be among its lowest competing phases, Mo₁₅Se₁₉ (from the Materials Project, space group P6_3/m, with 68 atoms in its primitive cell), went uncalculated, so the energy above the hull may be too low.", "DFT reaches this structure both by itself and after a learned potential has taken the relaxation's first steps. No distortion of lower symmetry was looked for, except any that an order of spins or orbitals brings, so the crystal may be unstable against one.", "The crystal's relaxation moved far from the starting structure.", "Through its 1 Se and 5 Cl, Mo shares edges with 4 Mo.", "The strongest bonds, judged by their lengths, form layers, and the shortest contact between those is Cl–Cl at 3.60 Å.", "Another structure of this formula, one from Alexandria in space group Cm, lies 1 meV per atom below the crystal, which counts as a tie, and has nearly the same volume.", "In its magnetic order, a distortion strains the crystal by up to 0.7% and shifts atoms by up to 0.03 Å, which is averaged out in the structure that is given.", "Occupations of the d shells' natural orbitals, out of 1 for each spin, with U = 2.7 eV on Mo: Mo, majority 0.99 × 2, 0.98, 0.44, 0.35 and minority 0.30, 0.27, 0.10, 0.08 × 2.", "A U works against bonds between atoms of Mo or W, and favours moments in their place. In our tests the U stretched the Mo–Mo pairs of four halides 0.6 to 0.7 Å beyond their measured lengths, which r²SCAN alone missed by 0.2 to 0.3. It stretched two other crystals' by 0.2, and left several as they were. In this crystal, atoms of Mo or W have moments, and their polyhedra share edges or faces. Not all such neighbours really bond. But if these do, their moments, their couplings and the gap may be false, and a form with shorter bonds may be more stable.", "The gap in r²SCAN+U+rVV10 may be too narrow, but a U on Mo or W can also open a gap in a crystal that is really a metal."]}, "run_times": {"relaxation_and_ground_state": ["r²SCAN+U+rVV10 single point, 19 runs: from 10 s (11 atoms, 24 k-points, light settings) to 2.1 min (11 atoms, 100 k-points, spin-polarised, light settings) on 4 vCPUs (AMD EPYC), summing to 7.3 min.", "r²SCAN+U+rVV10 single point, 25 runs (spin-polarised): from 6 s (22 atoms, 48 k-points, light settings) to 2.2 min (22 atoms, 72 k-points, light settings) on 16 vCPUs (AMD EPYC), summing to 8.3 min.", "r²SCAN+U+rVV10 search for the lowest filling of the orbitals, 2 runs (11 atoms, 18 k-points, spin-polarised, light settings): 6.2 to 7.9 min each on 4 vCPUs (AMD EPYC).", "r²SCAN+U+rVV10 relaxation, 26 runs (spin-polarised): from 9 s (11 atoms, 32 k-points, 2 steps) to 51 s (22 atoms, 24 k-points, 10 steps) on 16 vCPUs, summing to 12 min.", "r²SCAN+U+rVV10 single point (11 atoms, 36 k-points, light settings): 20 s on 4 vCPUs (AMD EPYC).", "r²SCAN+U+rVV10 single point, 4 runs (spin-polarised, light settings): from 13 s (11 atoms, 80 k-points) to 41 s (22 atoms, 24 k-points) on 16 vCPUs (AMD EPYC), summing to 1.7 min.", "r²SCAN+U+rVV10 single point with band energies, 2 runs (22 atoms, 90 k-points, spin-polarised): 35 s (bands at 30 k-points) and 45 s (bands at 57 k-points) on 16 vCPUs (AMD EPYC).", "Together these used 7.8 vCPU-hours."]}}